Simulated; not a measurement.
{"formula": "Co4N", "space_group": "Pm-3m", "property": "magnetic ground state among collinear orders", "method": {"name": "r²SCAN", "program": "dft", "known_error": "On metals of V to Ni other than oxides and halides in our tests, it told rightly whether a magnet has a net moment or is an antiferromagnet in 82 of 96, made strong magnets' net moments 14% too large on average, and gave moments to 13 of 22 that have no magnetic order."}, "notes": ["The moments are spins alone, and a site's is that within a sphere whose radius is about 0.4 of its atom's shortest bond.", "A label such as Co1 counts that element's sites, in the structure's order.", "Moments that are too large can reverse the polarisation's sign, as they do in iron.", "In our tests r²SCAN made most magnetic metals' net moments too large, a few by over half. A weak moment can be several times too large, and even a large one may not be real.", "r²SCAN puts the magnetic metals Cr, Fe and Co too low in energy beside many of their compounds, so this crystal's energy above the hull may be too high."], "caution": "Some of these results are doubtful; see the notes after them.", "structure": {"cell": {"a": 3.704}, "sites": [["Co", "1a", 0, 0, 0], ["Co", "3c", 0, 0.5, 0.5], ["N", "1b", 0.5, 0.5, 0.5]], "relaxed_in": "r²SCAN", "starting_structure": "a calculated one from the Materials Cloud three-dimensional crystals database, as copied in the data set Massive Atomic Diversity"}, "values": {"magnetic_order": "ferromagnetic", "kind_of_order_is_decided_in_this_method": true, "net_moment_μB_per_formula_unit": 6.87, "magnetisation_T": 1.58, "site_moments_μB": {"Co1": 2.15, "Co2": 1.57, "N": 0.11}, "spin_polarisation_at_fermi_level_percent": -78, "list_of_orders": [{"order": "parallel spins", "energy_meV_per_magnetic_atom": 0}, {"order": "spins opposed in all of the Co1–Co2 pairs at 2.62 Å, none of the Co2–Co2 pairs at 2.62 Å and none of the bridged Co2–Co2 pairs at 3.70 Å", "energy_meV_per_magnetic_atom": 123}, {"order": "spins opposed in 1/4 of the Co1–Co2 pairs at 2.62 Å, 1/4 of the Co2–Co2 pairs at 2.62 Å and half of the bridged Co2–Co2 pairs at 3.70 Å", "energy_meV_per_magnetic_atom": 124}, {"order": "spins opposed in half of the Co1–Co2 pairs at 2.62 Å, half of the Co2–Co2 pairs at 2.62 Å and all of the bridged Co2–Co2 pairs at 3.70 Å", "energy_meV_per_magnetic_atom": 216}]}, "ground_state": {"method": "r²SCAN", "program": "dft", "energy_above_hull_meV_per_atom": 94}, "notes_on_the_results": {"notes": ["By their coarse meshes of k-points, the list's energies can be several meV off.", "The polarisation is averaged over about 0.1 eV, and is negative since it favours the minority spin.", "The pairs that N bridges at over 140° are Co–N–Co at 3.70 Å (180°).", "This is the lowest state found from ten collinear starts. The list's distances and energies, per Co, are from rougher runs with fewer k-points, on the structure relaxed from parallel spins. With the two compared states relaxed and with the full k-points, the best other state of short period lies 120 meV per Co higher. An order that turns over less often, as with two layers up and two down, lies closer to parallel spins, at +100 meV per Co with the full k-points, but isn't counted as the best other state. The list leaves out further states, from +149 up."]}}